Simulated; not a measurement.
{"formula": "KCaCrO4", "space_group": "P2_1/m", "property": "refractive index and optical absorption", "method": {"name": "r²SCAN+U by independent particles, moved to HSE06's gap, without excitons, local fields, phonons or spin–orbit coupling", "program": "dft", "known_error": "We have no test on magnets, and in our tests on 54 other crystals with direct gaps over 1.2 eV, it missed the refractive index measured below the gap by 3% on average."}, "notes": ["HSE06 can hold up moments and open a false gap in a compound that is really a metal, as many with one d electron or a mixed valence are.", "The onsets share the error of HSE06's gap. In our tests on 44 magnetic insulators of 3d metals, HSE06 missed the measured gap, mostly an edge of absorption, by 0.7 eV on average, and was usually too wide.", "The remaining notes are on the crystal's structure and ground state.", "r²SCAN+U can choose the wrong magnetic order, or give one to a crystal that really has none."], "caution": "Some of these results are doubtful; see the notes after them.", "values": {"refractive_index_at_long_wavelengths": 1.79, "electronic_permittivity": 3.2, "refractive_index_at_589_nm": 1.84, "refractive_index_at_589_nm_by_polarisation": {"nearly perpendicular to the ab plane": 1.82, "along b": 1.82, "at 5° from a": 1.88}, "birefringence_at_long_wavelengths": 0.069, "birefringence_at_589_nm": 0.064, "abbe_number": null, "onset_of_direct_absorption_at_1_per_μm_eV": 2.49, "onset_above_band_gap_eV": 0.25, "onset_of_direct_absorption_at_10_per_μm_eV": 5.06, "direct_absorption_at_589_nm_per_μm": 0, "efficiency_of_an_ideal_solar_cell_0.5_μm_thick_by_direct_absorption_percent": 7.4}, "structure": {"cell": {"a": 5.736, "b": 5.703, "c": 7.191, "beta": 106.96}, "sites": [["K", "2e", 0.2026, 0.25, 0.4297], ["Ca", "2e", 0.2872, 0.25, 0.9533], ["Cr", "2e", 0.7418, 0.25, 0.8235], ["O", "2e", 0.9331, 0.25, 0.6836], ["O", "2e", 0.9302, 0.25, 0.0536], ["O", "4f", 0.4535, 0.5187, 0.2028]], "relaxed_in": "r²SCAN+U (U = 1 eV on Cr)", "starting_structure": "a calculated one from the Alexandria database"}, "ground_state": {"method": "r²SCAN+U", "program": "dft", "energy_above_hull_meV_per_atom": 81, "magnetic_order": "ferromagnetic", "kind_of_order_is_decided_in_this_method": false}, "notes_on_the_results": {"notes": ["Every transition is moved up by 1.75 eV, which makes the least direct gap 2.26 eV, as in HSE06. The band gap in HSE06 is 2.24 eV, and without phonons nothing is absorbed between the two.", "The transition across r²SCAN+U's least direct gap, at Γ, is forbidden or nearly so: its Kane energy 2|p|²/m is under 0.01 eV. No transition at that point up to 3.0 eV higher has a mean Kane energy of 1 eV.", "Some polarisation reaches 1 per μm at 2.38 eV, and at 2.61 eV all of them do, a spread of 0.24 eV. The first polarisation lies along b and the last at 9° from c, 90° apart. In between, the strongest absorption falls back to 1.7 per μm, at 2.48 eV.", "Up to 9 eV, the mean ε₂, smoothed by 0.1 eV, has 6 peaks, of which the lowest in energy and the most prominent are 0.31 at 2.7 eV, 1.7 at 5.2 eV, 4.2 at 7.2 eV and 5.0 at 8.5 eV.", "The mean index rises by 0.0580 from 656 to 486 nm, for an Abbe number of 14.5, which doesn't count, since the crystal absorbs at or near those wavelengths.", "Sunlight (AM1.5G) offers 9.9 mA/cm² above the band gap of 2.24 eV, of which a film 500 nm thick on a mirror, with no reflection at its front, absorbs 4.2. With only the radiative loss of a perfect absorber with that gap, a film's efficiency would be 7.4%. That is as uncertain as the absorption near the edge.", "The shift exceeds the gap that it corrects, so the strength of the absorption near the edge is uncertain. Where that absorption is strong, the index is uncertain too, even at long wavelengths. In a magnet one shift for all transitions is crude, and those within an ion's own shell, which colour many such crystals, are missing.", "The remaining notes are on the crystal's structure and ground state.", "The magnetic order is undecided, since the lowest states are too close to rank with confidence.", "The gap depends on the order: in r²SCAN+U and on the same k-points, another state, with opposed spins and no net moment, has a gap that is 0.19 eV wider.", "In our tests on oxides of tetravalent or pentavalent Cr, so narrow a gap in r²SCAN with a U was typically a quarter of HSE06's. So it may be several times too narrow, though the only one that we could set against measurement was too wide."]}, "run_times": {"this_property": ["HSE06 single point with band energies (14 atoms, 30 k-points, bands at 7 k-points, spin-polarised): 41 s on 16 vCPUs (Intel Xeon).", "r²SCAN+U single point with independent-particle optics (14 atoms, 200 k-points, 100-point k-mesh for the optics, 125 bands, k·p interpolation between the k-points, spin-polarised): 57 s on 16 vCPUs (Intel Xeon).", "r²SCAN+U single point with independent-particle optics (14 atoms, 200 k-points, 1 k-point for the optics, 39 empty bands, spin-polarised): 43 s on 16 vCPUs (Intel Xeon).", "Together these used 38 vCPU-minutes."]}}